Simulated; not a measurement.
{"formula": "Na3La2NpSe6", "space_group": "C2/m", "property": "magnetic ordering temperature, exchange couplings and magnons", "method": {"name": "r²SCAN+rVV10 fit to collinear orders' energies, with a classical Monte Carlo", "program": "The DFT code and UppASD 6.0.2", "known_error": "Our tests had too few crystals with such spins to give its error."}, "notes": ["These values belong to the calculated collinear order, which may well not be the real one, and another order would have others.", "The couplings are from the energies of collinear orders, with the relaxed crystal held. 10 runs were made, in cells of up to 24 atoms. The k-meshes have 18 to 20 points.", "The Curie–Weiss temperature is much rougher than an ordering temperature, and can have the wrong sign where couplings compete.", "With the same couplings, quantum spins S would have mean-field and Curie–Weiss temperatures (S + 1)/S times as large as these classical ones.", "The remaining notes are on the crystal's structure and ground state.", "A partly filled 5f shell has several states in r²SCAN, and a calculation can end in one that is up to 0.1 eV per atom above the lowest, with another gap and another ranking of the magnetic orders.", "The ground state's moments on neptunium are the spins alone, without the orbital moments that spin–orbit coupling brings. The real moments on neptunium, and their order, may be quite different, or they may vanish.", "r²SCAN puts the filled 5f levels of neptunium too high and the empty ones too low, so the real gap may be much wider than r²SCAN's.", "r²SCAN+rVV10 can choose the wrong magnetic order, or give one to a crystal that really has none."], "caution": "Some of these results are doubtful; see the notes after them.", "structure": {"cell": {"a": 7.475, "b": 12.947, "c": 7.274, "beta": 110.04}, "sites": [["Na", "2a", 0, 0, 0], ["Na", "4g", 0, 0.3332, 0], ["La", "4h", 0, 0.1666, 0.5], ["Np", "2d", 0, 0.5, 0.5], ["Se", "4i", 0.2521, 0, 0.7401], ["Se", "8j", 0.2444, 0.336, 0.7412]], "relaxed_in": "r²SCAN+rVV10", "starting_structure": "a calculated one from the Alexandria database"}, "values": {"neel_temperature_K": null}, "ground_state": {"method": "r²SCAN+rVV10", "program": "dft", "energy_above_hull_meV_per_atom": 0, "magnetic_order": "antiferromagnetic"}, "notes_on_the_results": {"notes": ["The fit is too poor for any of the figures below to be given as a value. Such a misfit comes from couplings of more than two spins, from orbitals that are filled differently in different orders, or from longer couplings than could be fitted.", "They are fitted to E = −Σ J e·e over pairs of unit vectors, so a positive J favours parallel spins. There are 4 couplings, out to 8.5 Å, which take in those of longer bonds. Of the couplings, 3 are too small to tell from none, and taken as none. The fit misses the energies by 1.4 meV per spin, where those energies span 6.2 meV per spin. The spins are Np 4.0 μB, by the orders' net moments. Spin–orbit coupling is left out, and the functional describes the f moments of Np badly, so what follows may be far from the truth.", "The chief couplings in meV, each with the first atom's number of such neighbours and how their spins lie: Np–Np +1.00 (4 at 7.47 Å, opposed).", "All of one atom's couplings add up to: Np −4.00 meV. In such a sum each counts as positive where it favours this order. In the model, parallel spins lie 4.0 meV per spin below this order, with the structure held.", "Cooled in UppASD, the model ends in a spiral or canted state, 4.0 meV per spin below this order. In that state the Np–Np pairs at 7.47 Å that are opposed in this order have a mean cosine of +1.00.", "In a classical Monte Carlo (UppASD) the cooled state orders at 6.5 K, against 15 K in mean field. That state isn't the collinear order that was calculated. In one direction its order has next to no stiffness, since its layers or chains are hardly coupled or since couplings cancel, and a lone layer or chain of such spins never quite orders. So the Monte Carlo's figure is only an estimate: the temperature at which the order spreads across the finite sample that was simulated, or across one of its layers. Whether and where the real crystal orders would depend on its anisotropy and on quantum fluctuations, which are left out. The Curie–Weiss temperature is +15 K for these classical spins.", "The remaining notes are on the crystal's structure and ground state.", "The spins lie 7.3 Å or more apart and hardly couple, so they would be paramagnetic at all but the lowest temperatures."]}, "run_times": {"this_property": ["r²SCAN+rVV10 single point, 10 runs (24 atoms, spin-polarised): from 67 s to 9.6 min (both of those: 18 k-points) on 16 vCPUs (Intel Xeon), summing to 57 min.", "UppASD, classical Heisenberg Monte Carlo temperature scan with the model's ground state (2 spins and 4 couplings per cell, supercells of some thousands of spins): 1.9 min on 16 vCPUs (AMD EPYC).", "Together these used 16 vCPU-hours."]}}